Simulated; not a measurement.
{"formula": "Pd6In2B", "space_group": "Fm-3m", "property": "orbital make-up of the electronic states", "method": {"name": "r²SCAN, with Löwdin's projections of the states", "program": "our DFT code", "known_error": "In our tests on 61 crystals, our DFT code and VASP agreed within 0.05 eV on a centre and 1 point on a share nine times in ten, but another choice of orbitals often changes a share by 10 to 60% of itself, and typically moves a centre by 0.1 eV, or by 0.3 for an early metal's d and 0.7 for a metal's p."}, "notes": ["Our DFT code projects the states on free atoms' orbitals, made orthogonal by Löwdin's method, and our own script averages over energy, so counts and shares are approximate.", "A shell's centre is the mean energy of the middle 80% of its filled states, over all its element's atoms, and its marks are the means around their 10% and 90% points. Its count includes its share of the bonds, so a formally empty shell has one too.", "Energies are from the Fermi level, and states are counted down to −12 eV, or −17 for In 5s, In 5p and B 2p. A shell may have gaps between its marks, so its centre is a mean and needn't be a level. Weight in a distant band can pull a mark far out, and the centre too.", "Densities of states are of both spins, and are converged to about 5%, except beside narrow peaks and in dips. Those at the Fermi level are averaged over about 0.1 eV, so beside a steep edge they take in its tail.", "The rest of the states lies in shells that aren't named, such as most elements' outer s, or in no orbital, as between the atoms. Most metals' empty p shells aren't projected on, so their neighbours' counts and shares take in part of that weight.", "These states are calculated without spin–orbit coupling, which would split In 5p."], "structure": {"cell": {"a": 8.168}, "sites": [["Pd", "24e", 0.2544, 0, 0], ["In", "8c", 0.25, 0.25, 0.25], ["B", "4a", 0, 0, 0]], "relaxed_in": "r²SCAN", "starting_structure": "a calculated one from the Alexandria database"}, "values": {"filled_shells": {"Pd 4d": {"electrons_per_atom": 9.3, "centre_eV": -3.46, "lower_mark_eV": -5.6, "upper_mark_eV": -1.7}, "In 5s": {"electrons_per_atom": 1.1, "centre_eV": -6.28, "lower_mark_eV": -8.0, "upper_mark_eV": -1.4}, "In 5p": {"electrons_per_atom": 1.9, "centre_eV": -3.95, "lower_mark_eV": -6.7, "upper_mark_eV": -0.9}, "B 2p": {"electrons_per_atom": 2.2, "centre_eV": -5.59, "lower_mark_eV": -7.0, "upper_mark_eV": -1.9}}, "states_at_the_fermi_level_per_eV_per_atom": 0.38, "mean_states_per_eV_per_atom_in_ranges_from_the_fermi_level": {"−1.5 to 0 eV": 0.39, "−0.3 to 0 eV": 0.26, "0 to 0.3 eV": 0.44, "0 to 1.5 eV": 0.33}, "shares_at_the_fermi_level_percent": {"Pd 4d": 51, "In 5p": 28, "B 2p": 8, "In 5s": 2, "the rest": 11}, "states_at_the_fermi_level_per_eV_per_atom_of_its_element": {"Pd 4d": 0.29, "In 5s": 0.029, "In 5p": 0.49, "B 2p": 0.26}}, "ground_state": {"method": "r²SCAN", "program": "our DFT code", "energy_above_hull_meV_per_atom": 0, "magnetic_order": "none"}, "notes_on_the_results": {"notes": ["Within 1.5 eV of the Fermi level the density of states, per eV and atom and averaged over about 0.1 eV, is highest (1.40) at −1.45 eV. Within 1.5 eV of the Fermi level it is lowest (0.11) at −0.55 eV."]}, "run_times": {"this_property": ["Our DFT code, r²SCAN single point with density of states (9 atoms, 8×8×8 k-mesh, 14×14×14 k-mesh for the density of states): 24 s on 4 vCPUs (AMD EPYC)."]}}